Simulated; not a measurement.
{"material": "Lu7Pd2Te2", "space_group": "Imm2 (44)", "method": "Plane-wave PAW DFT in our DFT code, on a perfect, fully ordered crystal, which may really be disordered, or stable only at another pressure or temperature. The main method, r²SCAN, relaxed it at 0 K within its space group, and searched its primitive cell for a lower electronic or magnetic state. Its Fermi surface is in r²SCAN, PBEsol, LAK (the meta-GGA of Lebeda, Aschebrock and Kümmel), HSE06 and r²SCAN with spin–orbit coupling, all from that structure and any moments, with no further search. Spin–orbit coupling is left out unless it's named. The interpolated bands were cut into sheets at a row of energies, for a thermal mean at 295 K, and Chambers's formula was summed over the electrons' semiclassical orbits on them, without magnetic breakdown. Except in any section on phonons, the scattering isn't calculated. Every state is assumed to have either the same mean free path λ or the same relaxation time, whose size then cancels from the weak-field Hall coefficient. In HSE06 and r²SCAN with spin–orbit coupling the sheets are the program's coarser ones, since the run with the usual ones failed. The Hall tensors for assumed scattering in r²SCAN, PBEsol, LAK and HSE06, at 295 and 0 K, and any bands' parts of them, come instead from further runs, in which our own code summed the weak-field limit of Chambers's formula over the sheets' triangles, with no orbits. Those sheets were cut at the usual accuracy.", "definitions": "The Hall tensor R is that of E = (R B) × J, and is negative for electrons. Its mean is a third of its trace. The Hall density is 1/|eR|, from that mean, and counts the carriers only for a single round pocket. ρλ is the resistivity times an equal path, and its mean is that of the mean conductivity. The Hall mobility is the size of the mean R over the mean resistivity, so in an anisotropic metal it mixes directions. It's left out where the anisotropy is extreme, or puts it above the mobility for every choice of axes. The ballistic conductance is per area of the named plane. x lies along a, y in the plane of a and b, and z at right angles to both.", "tests": "Our tests, as shares of a Hall tensor's largest component (or of 0.5e-10 m³/C, if that is more), for assumed scattering: in the main method, finer meshes and sheets moved about 4,000 metals' tensors at 0 K by a median 0.3%, about one in 100 by over 10%, and the worst by 56%. Our own sum over the triangles stands in for the orbits where the usual sheets failed, where ρλ differs over tenfold between directions, or where the tensors at 0 and 295 K lie very far apart. In PBEsol, VASP with BoltzTraP2 repeated 131 cells of up to 8 atoms within a median 2.5% for equal paths and 5% for equal times, though a tenth were over about 20% off, and the worst 73%. The finer settings moved the mean transverse magnetoresistance at 100 T nm by a median 0.3% of itself and up to 20%, where it's over 0.001%. HSE06's k-mesh is twice as coarse as the others', and neither it nor the phonons' meshes were tested.", "lab_check": "Our Hall coefficients missed their lab check, which was fixed beforehand for equal paths. In 15 nonmagnetic compounds at room temperature, two of them silicides and none an aluminide, the main method's differed from the measured ones by a median 59%, with one sign wrong, and 5 of 14 elements' signs were wrong too. For equal times the compounds' differed by 57%, with no sign wrong. With the phonons' own scattering they differed by 39%, with no sign wrong, in the 14 that gave a value. Most of the measurements are of films or were read off figures, and three doubtful ones were left out. Other studies of three of our worst misses, which we looked for only afterwards, differ from those used by up to tenfold and lie nearer to ours, so these figures may overstate our errors up to twofold.", "doubts": ["Some of these results are doubtful; see the notes after them."], "with_the_phonons'_scattering": "Its phonons weren't calculated, so its stability is unchecked too.", "Hall_coefficient_at_295_K_for_assumed_scattering_1e-10_m3_C": {"r²SCAN": {"equal_mean_free_paths": {"field along a": 10.3, "field along b": -6.91, "field along c": -5.2, "mean": -0.612}, "equal_relaxation_times": {"field along a": 0.37, "field along b": -4.02, "field along c": -2.8, "mean": -2.15}}, "PBEsol": {"equal_mean_free_paths": {"field along a": 4.33, "field along b": -4.74, "field along c": -6.95, "mean": -2.45}, "equal_relaxation_times": {"field along a": -4.6, "field along b": -2.12, "field along c": -6.02, "mean": -4.25}}, "LAK": {"equal_mean_free_paths": {"field along a": 11.7, "field along b": -6.83, "field along c": -4.91, "mean": 0.0}, "equal_relaxation_times": {"field along a": 2.1, "field along b": -5.31, "field along c": -0.069, "mean": -1.09}}, "HSE06": {"equal_mean_free_paths": {"field along a": 3.17, "field along b": -7.25, "field along c": -4.49, "mean": -2.85}, "equal_relaxation_times": {"field along a": -2.75, "field along b": -6.47, "field along c": -1.21, "mean": -3.47}}, "r²SCAN with spin–orbit coupling": {"equal_mean_free_paths": {"field along a": 7.26, "field along b": -7.19, "field along c": -5.13, "mean": -1.69}, "equal_relaxation_times": {"field along a": -2.83, "field along b": -5.2, "field along c": -2.88, "mean": -3.64}}}, "its_mean_for_equal_paths": {"sign": "It's within 0.05e-10 m³/C of zero in at least one method, so its sign is unsure.", "range_across_methods_1e-10_m3_C": 2.85, "as_percent_of_their_mean_size": 190.0}, "from_that_mean": {"PBEsol": {"sign": "as of electrons", "Hall_density_1e22_per_cm3": 2.54, "Hall_density_per_atom": 0.648, "Hall_mobility_for_each_nm_of_path_cm2_V_s": 0.843}, "HSE06": {"sign": "as of electrons", "Hall_density_1e22_per_cm3": 2.19, "Hall_density_per_atom": 0.556, "Hall_mobility_for_each_nm_of_path_cm2_V_s": 0.992}, "r²SCAN with spin–orbit coupling": {"sign": "as of electrons", "Hall_density_1e22_per_cm3": 3.7, "Hall_density_per_atom": 0.942, "Hall_mobility_for_each_nm_of_path_cm2_V_s": 0.574}}, "by_band_in_r²SCAN_for_equal_paths": {"about": "The bands near the Fermi level, upwards in energy, but for those with next to no part. Two that a screw axis sticks together on a face of the zone count as one.", "bands": [{"percent_of_the_conductivity": 0.0, "part_of_the_mean_Hall_coefficient_1e-10_m3_C": 0.067}, {"percent_of_the_conductivity": 21.7, "part_of_the_mean_Hall_coefficient_1e-10_m3_C": 0.554}, {"percent_of_the_conductivity": 21.7, "part_of_the_mean_Hall_coefficient_1e-10_m3_C": -0.307}, {"percent_of_the_conductivity": 23.8, "part_of_the_mean_Hall_coefficient_1e-10_m3_C": 1.59}, {"percent_of_the_conductivity": 22.5, "part_of_the_mean_Hall_coefficient_1e-10_m3_C": 1.14}, {"percent_of_the_conductivity": 10.2, "part_of_the_mean_Hall_coefficient_1e-10_m3_C": -3.65}]}, "magnetoresistance": {"about": "The rise of the resistivity in a field, in % and to no finer than 0.001, for equal paths. It depends only on the field times the path. A mean is over fields and currents along x, y and z. These values have no lab check.", "transverse_mean": {"r²SCAN": {"100 T nm": 2.3, "1000 T nm": 83.0}, "PBEsol": {"100 T nm": 2.4, "1000 T nm": 91.0}, "LAK": {"100 T nm": 2.3, "1000 T nm": 78.0}, "HSE06": {"100 T nm": 2.2, "1000 T nm": 80.0}, "r²SCAN with spin–orbit coupling": {"100 T nm": 2.3, "1000 T nm": 82.0}}, "longitudinal_mean": {"r²SCAN": {"100 T nm": 1.1, "1000 T nm": 33.0}, "PBEsol": {"100 T nm": 1.3, "1000 T nm": 34.0}, "LAK": {"100 T nm": 1.1, "1000 T nm": 32.0}, "HSE06": {"100 T nm": 1.0, "1000 T nm": 30.0}, "r²SCAN with spin–orbit coupling": {"100 T nm": 1.2, "1000 T nm": 35.0}}, "in_r²SCAN_at_100_T_nm": {"field along x": {"current along x": 0.054, "current along y": 1.6, "current along z": 0.75}, "field along y": {"current along x": 0.24, "current along y": 2.3, "current along z": 4.6}, "field along z": {"current along x": 0.2, "current along y": 6.2, "current along z": 1.1}}}, "Fermi_surface": {"r²SCAN": {"rho_lambda_1e-16_ohm_m2": {"along a": 11.9, "along b": 138.0, "along c": 78.9, "mean": 28.9}, "mean_speed_1e5_m_s": 2.7, "ballistic_conductance_1e15_S_m2": {"(001)": 0.134, "(100)": 0.458, "(010)": 0.107, "(110)": 0.444, "(101)": 0.426, "(011)": 0.131, "(111)": 0.415}}, "PBEsol": {"rho_lambda_1e-16_ohm_m2": {"along a": 12.3, "along b": 107.0, "along c": 79.8, "mean": 29.1}, "mean_speed_1e5_m_s": 2.58, "ballistic_conductance_1e15_S_m2": {"(001)": 0.135, "(100)": 0.449, "(010)": 0.122, "(110)": 0.436, "(101)": 0.417, "(011)": 0.134, "(111)": 0.407}}, "LAK": {"rho_lambda_1e-16_ohm_m2": {"along a": 11.9, "along b": 144.0, "along c": 76.6, "mean": 28.9}, "mean_speed_1e5_m_s": 2.78, "ballistic_conductance_1e15_S_m2": {"(001)": 0.136, "(100)": 0.459, "(010)": 0.105, "(110)": 0.445, "(101)": 0.426, "(011)": 0.132, "(111)": 0.415}}, "HSE06": {"rho_lambda_1e-16_ohm_m2": {"along a": 11.7, "along b": 161.0, "along c": 78.8, "mean": 28.8}, "mean_speed_1e5_m_s": 3.28, "ballistic_conductance_1e15_S_m2": {"(001)": 0.133, "(100)": 0.465, "(010)": 0.0997, "(110)": 0.451, "(101)": 0.432, "(011)": 0.129, "(111)": 0.42}}, "r²SCAN with spin–orbit coupling": {"rho_lambda_1e-16_ohm_m2": {"along a": 12.0, "along b": 149.0, "along c": 84.0, "mean": 29.4}, "mean_speed_1e5_m_s": 2.69, "ballistic_conductance_1e15_S_m2": {"(001)": 0.128, "(100)": 0.455, "(010)": 0.102, "(110)": 0.441, "(101)": 0.423, "(011)": 0.125, "(111)": 0.412}}}, "at_0_K": {"Hall_coefficient_1e-10_m3_C": {"r²SCAN": {"equal_mean_free_paths": {"field along a": 14.6, "field along b": -8.64, "field along c": -6.84, "mean": -0.288}, "equal_relaxation_times": {"field along a": 2.81, "field along b": -3.35, "field along c": -2.83, "mean": -1.12}}}, "largest_change_of_a_component_with_finer_meshes_and_sheets_in_r²SCAN": {"equal_mean_free_paths": {"1e-10_m3_C": 0.073, "percent_of_the_largest_component": 0.5}, "equal_relaxation_times": {"1e-10_m3_C": 0.041, "percent_of_the_largest_component": 1.2}}}, "copper_calculated_likewise": {"Hall_coefficient_at_295_K_1e-10_m3_C": {"with_the_phonons'_scattering": {"r²SCAN": -0.399, "PBEsol": -0.389, "RPBE": -0.477}, "equal_mean_free_paths": {"r²SCAN": -0.357, "PBEsol": -0.358, "LAK": -0.35, "HSE06": -0.375}, "equal_relaxation_times": {"r²SCAN": -0.452, "PBEsol": -0.453, "LAK": -0.444, "HSE06": -0.472}}, "transverse_magnetoresistance_at_100_T_nm_percent": {"r²SCAN": 0.027, "PBEsol": 0.027, "LAK": 0.027, "HSE06": 0.028}}, "structure_in_r²SCAN": {"conventional_cell": {"lengths_A": [3.8874, 15.201, 9.4732], "angles_deg": [90.0, 90.0, 90.0]}, "primitive_vectors_A": [[-1.9437, 7.6005, 4.7366], [1.9437, -7.6005, 4.7366], [1.9437, 7.6005, -4.7366]], "fractional_sites": [["Lu", 0.9997, 0.9997, 0.0], ["Lu", 0.5444, 0.4137, 0.1307], ["Lu", 0.283, 0.4137, 0.8693], ["Lu", 0.94, 0.6239, 0.3161], ["Lu", 0.3078, 0.6239, 0.6839], ["Lu", 0.6232, 0.2663, 0.3569], ["Lu", 0.9094, 0.2663, 0.6431], ["Pd", 0.1671, 0.9302, 0.2368], ["Pd", 0.6934, 0.9302, 0.7632], ["Te", 0.6586, 0.6586, 0.0], ["Te", 0.2636, 0.7636, 0.5]]}, "notes_on_the_results": {"doubts": ["In HSE06 the program warned of a possible lower state, with a gap or unpaired spins, though true metals can get that warning too. None was searched for.", "In r²SCAN its bands' parts of the mean Hall coefficient for equal paths nearly cancel, so unequal scattering could change even its sign.", "In r²SCAN its ρλ differs 12-fold between directions, so a polycrystal's Hall coefficient can lie far from this mean.", "In r²SCAN with spin–orbit coupling the run for a better Hall tensor at 295 K gave no value, so it's that of the program's orbits, and may be 10% off or much more.", "In PBEsol the Hall tensor's terms change sharply with energy, which our row of energies may not resolve, so at 295 K it may be 10% off or more."]}, "run_times": ["relaxation of the crystal in our DFT code, with no result as it ran out of memory: 415 s on 32 vCPUs (Intel Xeon).", "relaxation of the crystal in our DFT code, with no result as it ran out of memory: 255 s on 60 vCPUs (Intel Xeon).", "r²SCAN relaxation of the crystal, with a search for lower electronic states, in our DFT code (11 atoms): 1,859 s on 32 vCPUs (Intel Xeon).", "r²SCAN Fermi sheets at 295 K, with their orbits in a magnetic field, in our DFT code (11 atoms): 782 s on 16 vCPUs (Intel Xeon).", "r²SCAN Fermi sheets at 0 K, with their orbits in a magnetic field, in our DFT code (11 atoms): 570 s on 16 vCPUs (Intel Xeon).", "PBEsol Fermi sheets at 295 K, with their orbits in a magnetic field, in our DFT code (11 atoms): 498 s on 16 vCPUs (AMD EPYC).", "LAK Fermi sheets at 295 K, with their orbits in a magnetic field, in our DFT code (11 atoms): 644 s on 16 vCPUs (Intel Xeon).", "Fermi sheets and their orbits in our DFT code, with no result as it passed its time limit: 10,804 s on 16 vCPUs (Intel Xeon).", "HSE06 Fermi sheets at 295 K, with their orbits in a magnetic field, in our DFT code (11 atoms): 1,658 s on 16 vCPUs (Intel Xeon).", "r²SCAN with spin–orbit coupling Fermi sheets at 295 K, with their orbits in a magnetic field, in our DFT code, in which at least one calculation stopped for want of memory, 2 runs: 126 to 393 s each on 16 vCPUs (Intel Xeon).", "r²SCAN with spin–orbit coupling Fermi sheets at 295 K, with their orbits in a magnetic field, in our DFT code, in which at least one calculation stopped for want of memory: 481 s on 32 vCPUs (AMD EPYC 9755).", "r²SCAN with spin–orbit coupling Fermi sheets at 295 K, with their orbits in a magnetic field, in our DFT code (11 atoms): 395 s on 32 vCPUs (AMD EPYC).", "r²SCAN Fermi sheets at 0 K, with their orbits in a magnetic field, in our DFT code, in which at least one calculation stopped for want of memory: 62 s on 16 vCPUs (AMD EPYC).", "r²SCAN Fermi sheets at 0 K, with their orbits in a magnetic field, in our DFT code (11 atoms): 535 s on 32 vCPUs (Intel Xeon).", "r²SCAN Fermi sheets at 295 K, for the sum over their triangles, in our DFT code, in which at least one calculation stopped for want of memory (11 atoms): 313 s on 16 vCPUs (AMD EPYC).", "r²SCAN Fermi sheets at 295 K, for the sum over their triangles, in our DFT code (11 atoms): 376 s on 32 vCPUs (AMD EPYC).", "PBEsol Fermi sheets at 295 K, for the sum over their triangles, in our DFT code, in which at least one calculation stopped for want of memory (11 atoms): 407 s on 16 vCPUs (Intel Xeon).", "PBEsol Fermi sheets at 295 K, for the sum over their triangles, in our DFT code (11 atoms): 327 s on 32 vCPUs (AMD EPYC).", "LAK Fermi sheets at 295 K, for the sum over their triangles, in our DFT code, in which at least one calculation stopped for want of memory: 193 s on 16 vCPUs (AMD EPYC).", "LAK Fermi sheets at 295 K, for the sum over their triangles, in our DFT code (11 atoms): 648 s on 32 vCPUs (AMD EPYC).", "Fermi sheets in our DFT code, for the sum over their triangles, with no result as it passed its time limit: 10,804 s on 16 vCPUs (AMD EPYC).", "HSE06 Fermi sheets at 295 K, for the sum over their triangles, in our DFT code (11 atoms): 1,829 s on 32 vCPUs (AMD EPYC).", "r²SCAN with spin–orbit coupling Fermi sheets at 295 K, for the sum over their triangles, in our DFT code, in which at least one calculation stopped for want of memory: 111 s on 16 vCPUs (Intel Xeon).", "r²SCAN with spin–orbit coupling Fermi sheets at 295 K, for the sum over their triangles, in our DFT code, in which at least one calculation stopped for want of memory, 2 runs (11 atoms): 621 to 1,090 s each on 32 vCPUs (AMD EPYC, Intel Xeon).", "r²SCAN Fermi sheets at 0 K, for the sum over their triangles, in our DFT code, in which at least one calculation stopped for want of memory: 43 s on 16 vCPUs (AMD EPYC).", "r²SCAN Fermi sheets at 0 K, for the sum over their triangles, in our DFT code (11 atoms): 725 s on 32 vCPUs (Intel Xeon)."]}